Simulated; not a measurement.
{"formula": "PbSb2O6", "space_group": "P-31m", "property": "Seebeck coefficient against doping and temperature", "of": {"carriers": "electrons"}, "method": {"name": "Boltzmann equation at a constant relaxation time, on HSE06's bands with spin–orbit coupling, as our own script fitted them to its levels and r²SCAN's", "program": "The DFT code and BoltzTraP2 26.3.1", "known_error": "In our only tests with gaps over 1 eV in r²SCAN, on three oxides and TiCoSb, whose gaps reach 2.2 eV, it fell short of all 14 measured coefficients, typically by a third."}, "notes": ["BoltzTraP2 interpolated the bands from 149 k-points that symmetry leaves distinct, and misses further points near the edges by about 1 meV.", "Each mass is that of one parabolic band with as many electrons and the same conductivity or Seebeck coefficient.", "The values without an axis are for grains of all orientations side by side.", "While one sign of carrier conducts, the coefficient depends on how the relaxation time changes with energy, and not on its length. The second set of values has scattering in proportion to the density of states, which in doped crystals missed measurements by more, nearly always falling short, and sometimes had the wrong sign.", "The highest power factor is sought among the dopings of 10¹⁷ to 10²¹ per cm³ that give the coefficient the carriers' own sign, and leave the Fermi level within 0.5 eV of the gap.", "Doping only moves the Fermi level in the static crystal's bands, which is crude at 10²¹ per cm³. Phonon drag and polarons are left out, and whether the crystal can be so doped or so heated isn't calculated.", "The remaining notes are on the crystal's structure and ground state.", "The gap in r²SCAN is typically 20 to 30% too narrow, by our tests.", "With spin–orbit coupling a gap in r²SCAN is usually too narrow, so it needn't be nearer the real one than the gap without."], "caution": "Some of these results are doubtful; see the notes after them.", "structure": {"cell": {"a": 5.318, "c": 5.409}, "sites": [["Pb", "1a", 0, 0, 0], ["Sb", "2d", "1/3", "2/3", 0.5], ["O", "6k", 0.3792, 0, 0.2959]], "relaxed_in": "r²SCAN", "starting_structure": "a measured one from the Crystallography Open Database"}, "values": {"net_doping_per_cm3": [1e+18, 1e+19, 1e+20, 1e+21], "seebeck_coefficient_microvolt_per_K": {"300 K": [-378, -190, -58, null], "600 K": [-470, -275, -109, null], "900 K": [-524, -328, -149, null]}, "seebeck_coefficient_with_scattering_by_density_of_states_microvolt_per_K": {"300 K": [-327, -147, -33, null], "600 K": [-417, -225, -68, null], "900 K": [-469, -273, -100, null]}, "seebeck_coefficient_by_axis_microvolt_per_K": {"a": {"300 K": [-379, -191, -58, null], "600 K": [-470, -276, -109, null], "900 K": [-525, -329, -150, null]}, "c": {"300 K": [-377, -189, -57, null], "600 K": [-467, -273, -106, null], "900 K": [-521, -325, -146, null]}}, "conductivity_over_relaxation_time_1e18_per_ohm_m_s": {"300 K": [0.068, 0.67, 6.2, null], "600 K": [0.065, 0.64, 6.0, null], "900 K": [0.061, 0.61, 5.7, null]}, "conductivity_over_relaxation_time_by_axis_1e18_per_ohm_m_s": {"a": {"300 K": [0.076, 0.75, 6.9, null], "600 K": [0.072, 0.72, 6.7, null], "900 K": [0.069, 0.69, 6.5, null]}, "c": {"300 K": [0.052, 0.52, 4.6, null], "600 K": [0.049, 0.49, 4.5, null], "900 K": [0.046, 0.46, 4.3, null]}}, "fermi_level_above_the_conduction_band_bottom_eV": {"300 K": [-0.05, 0.02, 0.18, null], "600 K": [-0.15, -0.02, 0.17, null], "900 K": [-0.28, -0.1, 0.14, null]}, "conductivity_mass_in_electron_masses": {"300 K": [0.42, 0.42, 0.46, null], "600 K": [0.44, 0.44, 0.47, null], "900 K": [0.46, 0.46, 0.49, null]}, "seebeck_mass_in_electron_masses": {"300 K": [0.41, 0.41, 0.42, null], "600 K": [0.42, 0.42, 0.43, null], "900 K": [0.42, 0.42, 0.43, null]}, "highest_power_factor_over_relaxation_time_1e10_W_per_m_K2_s": {"300 K": 2.6, "600 K": 7.2, "900 K": 13}, "doping_at_that_power_factor_per_cm3": {"300 K": 2e+19, "600 K": 6e+19, "900 K": 1e+20}, "seebeck_coefficient_at_that_power_factor_microvolt_per_K": {"300 K": -131, "600 K": -136, "900 K": -139}, "gap_of_these_bands_eV": 3.21}, "ground_state": {"method": "r²SCAN", "program": "dft", "energy_above_hull_meV_per_atom": 0, "magnetic_order": "none"}, "notes_on_the_results": {"notes": ["The bands are r²SCAN's, corrected by a fit to HSE06's own levels at 43 k-points. Near the edges the fit misses a point that is left out of it by about 2 meV, on average.", "The bands have a gap of 3.21 eV, against a gap of 2.50 eV in r²SCAN with spin–orbit coupling.", "Within 0.3 eV of their bottom, the conduction bands have minima at A (one valley). Valleys with a barrier of under 15 meV between them count as one.", "A null Seebeck coefficient at one doping is where the Fermi level would lie over 0.5 eV beyond the gap, which wasn't calculated."]}, "run_times": {"this_property": ["r²SCAN+SOC single point with band energies, 2 runs (9 atoms, 81 k-points): 11 s (bands at 44 k-points) and 13 s (bands at 121 k-points) on 16 vCPUs (AMD EPYC).", "r²SCAN+SOC single point with band energies, 4 runs (9 atoms, 81 k-points): from 11 s (bands at 13 k-points) to 21 s (bands at 17 k-points) on 4 vCPUs, summing to 64 s.", "Gaussian-process model of a hybrid's correction to the bands, 3 runs: 1 s each on 4 vCPUs (Intel Xeon), summing to 3 s.", "HSE06+SOC single point with band energies, 2 runs (9 atoms, 4×4×4 k-mesh, light settings): 64 s (bands at 18 k-points) and 75 s (bands at 12 k-points) on 16 vCPUs (AMD EPYC).", "BoltzTraP2, band interpolation and Boltzmann transport (9 atoms, 2 bands, 149 irreducible k-points): 4 s on 4 vCPUs (Intel Xeon).", "BoltzTraP2, band interpolation and search for valleys (9 atoms, 2 bands, 149 irreducible k-points): 3 s on 4 vCPUs (Intel Xeon).", "Together these used 48 vCPU-minutes."]}}